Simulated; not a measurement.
{"formula": "Ti2TaNbC4", "space_group": "P2/m", "property": "optical response and colour of a metal", "method": {"name": "r²SCAN", "program": "dft", "known_error": "In our tests on 21 metals, its reflectance near 633 nm missed the measured one by 4 percentage points in the median, but by 19 to 28 in copper, TiN and AuAl₂, and in an earlier test by 38 in VN."}, "notes": ["The spectrum is that of independent particles, without local fields or spin–orbit coupling. The free electrons' damping isn't calculated, but taken as 0.1 eV. The transitions between bands are smeared by 0.1 eV, and their lifetimes, which would smooth peaks and dips, are left out.", "A reflectance is a flat surface's at normal incidence, and the colour is that of its mirror reflection in daylight. They and ε are means over polarisations. The film is free-standing and has that mean ε, and the sunlight is AM1.5G. The sphere is far smaller than the wavelength, and a value for a range is a mean over photon energy. The dip is the lowest clear local minimum from 390 to 750 nm, and its place is only rough.", "The lowest plasmon is taken as the first energy at which ε₁ rises through zero with an ε₂ under 2, or under 5 if that zero is sharp. The strongest peak of energy loss can lie far higher. Over 8 eV ε₁ often grazes zero, so the plasmon can be many eV wide, and another zero could have counted. Its energy hasn't been tested against measurement."], "structure": {"cell": {"a": 5.384, "b": 3.118, "c": 5.399, "beta": 109.53}, "sites": [["Ti", "1a", 0, 0, 0], ["Ti", "1f", 0, 0.5, 0.5], ["Ta", "1e", 0.5, 0.5, 0], ["Nb", "1g", 0.5, 0, 0.5], ["C", "2m", 0.2461, 0, 0.75], ["C", "2n", 0.2452, 0.5, 0.247]], "relaxed_in": "r²SCAN", "starting_structure": "a calculated one from the Alexandria database"}, "values": {"unscreened_plasma_energy_of_free_electrons_eV": 6.04, "least_unscreened_plasma_energy_over_polarisations_eV": 5.97, "polarisation_of_plasmon_and_onset": "none, as they are those of the mean ε", "lowest_plasmon_eV": 23.2, "interband_onset_eV": null, "reflectance_percent": {"450 nm": 41, "550 nm": 33, "633 nm": 32, "650 nm": 32}, "permittivity_at_633_nm": {"ε1": 4.5, "ε2": 7.8}, "dip_in_reflectance": {"wavelength_nm": 610, "reflectance_percent": 32}, "interband_ε2": {"0.5 eV": 16, "0.75 eV": 8.6, "1 eV": 7.0, "1.25 eV": 7.0, "1.5 eV": 7.6, "2 eV": 7.3, "3 eV": 15, "5 eV": 11}, "colour_CIELAB": {"L*": 64, "a*": 2, "b*": -9, "C*": 9}, "sunlight_absorbed_by_an_opaque_piece_percent": 48, "daylight_through_a_10_nm_film_percent": 44, "width_of_hyperbolic_range_eV": 0.0, "absorption_of_a_small_sphere_in_water_um2_per_um3": {"400 to 700 nm": 11, "700 to 1350 nm": 12}, "mean_interband_ε2_from_800_to_2500_nm": 8.4}, "ground_state": {"method": "r²SCAN", "program": "dft", "energy_above_hull_meV_per_atom": 9, "magnetic_order": "none"}, "notes_on_the_results": {"notes": ["The free electrons' plasma energy is 6.04 eV (6.1 nearly perpendicular to the bc plane, 6.0 at 5° from c and 6.0 along b). The mean ε₁ first rises through zero at 1.62 eV, but with an ε₂ of 8.6 that is too damped to count as a plasmon. The lowest zero that is sharp, or has little loss, is the plasmon at 23.20 eV.", "Up to 8 eV, the mean ε₂ of the transitions between bands has a local peak of 20 at 3.4 eV. It is already over 1 at 0.3 eV, the lowest energy that is looked at, so no onset is given. A clear window, in which it stays under 1 just above the plasmon, is looked for only where the plasmon lies under 5 eV.", "Between 0.5 and 5 eV, a small sphere of it in water absorbs with its most prominent peak at 1.49 eV, where its cross-section for each volume is 18 μm² per μm³ and ε is −2.7 + 8.6i for the polarisation that absorbs most. By 5 eV that cross-section has risen further, to 41. The sphere's plasmon needs ε₁ near −3.5 and a small ε₂.", "From 5.99 eV to 6.04 eV, ε₁ is negative for one polarisation and positive for another. But to count as hyperbolic it has to be larger in size than ε₂ in both, and no such range is 0.05 eV wide. Within that stretch it comes nearest at 6.01 eV, where ε is −0.16 + 11i at 42° from a and 0.19 + 11i at 22° from c."]}, "run_times": {"this_property": ["r²SCAN single point with independent-particle optics (8 atoms, 686 k-points, 84 bands, k·p interpolation between the k-points): 82 s on 4 vCPUs (AMD EPYC)."]}}